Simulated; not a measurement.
{"formula": "CsNaSn2Br6", "space_group": "R3", "property": "orbital make-up of the electronic states", "method": {"name": "r²SCAN+rVV10, with Löwdin's projections of the states", "program": "our DFT code", "known_error": "In our tests on 61 crystals, our DFT code and VASP agreed within 0.05 eV on a centre and 1 point on a share nine times in ten, but another choice of orbitals often changes a share by 10 to 60% of itself, and typically moves a centre by 0.1 eV, or by 0.3 for an early metal's d and 0.7 for a metal's p."}, "notes": ["Our DFT code projects the states on free atoms' orbitals, made orthogonal by Löwdin's method, and our own script averages over energy, so counts and shares are approximate.", "A shell's centre is the mean energy of the middle 80% of its filled states, over all its element's atoms, and its marks are the means around their 10% and 90% points. Its count includes its share of the bonds, so a formally empty shell has one too.", "Energies are from the valence-band top, and states are counted down to −17 eV. A shell may have gaps between its marks, so its centre is a mean and needn't be a level. Weight in a distant band can pull a mark far out, and the centre too.", "The shares of the highest filled and the lowest empty state are means over any states that are degenerate with them. Those within 0.3 eV can differ, since a flatter band nearby can outweigh that state.", "The rest of the states lies in shells that aren't named, such as most elements' outer s, or in no orbital, as between the atoms. Most metals' empty p shells aren't projected on, so their neighbours' counts and shares take in part of that weight.", "The empty d shell of Cs isn't projected on, so the other atoms' shares take in part of that weight.", "These states are calculated without spin–orbit coupling, which would split Br 4p, Cs 5p and Sn 5p.", "The remaining notes are on the crystal's structure and ground state.", "The gap of a halide in r²SCAN+rVV10 is typically 25 to 35% too narrow, by our tests.", "With spin–orbit coupling a gap in r²SCAN+rVV10 is usually too narrow, so it needn't be nearer the real one than the gap without."], "values": {"filled_shells": {"Cs 5p": {"electrons_per_atom": 6.0, "centre_eV": -8.41, "lower_mark_eV": -8.4, "upper_mark_eV": -8.4}, "Sn 5s": {"electrons_per_atom": 1.9, "centre_eV": -5.68, "lower_mark_eV": -8.6, "upper_mark_eV": -1.0}, "Sn 5p": {"electrons_per_atom": 1.5, "centre_eV": null, "lower_mark_eV": null, "upper_mark_eV": -2.0}, "Br 4p": {"electrons_per_atom": 5.5, "centre_eV": -2.91, "lower_mark_eV": -4.6, "upper_mark_eV": -1.9}}, "shares_within_0.3_eV_of_the_valence_band_top_percent": {"Br 4p": 56, "Sn 5s": 34, "Sn 5p": 8, "the rest": 2}, "shares_within_0.3_eV_of_the_conduction_band_bottom_percent": {"Sn 5p": 76, "Br 4p": 10, "Sn 5s": 1, "the rest": 14}, "shares_of_the_highest_filled_state_percent": {"Br 4p": 58, "Sn 5s": 36, "Sn 5p": 5, "the rest": 1}, "shares_of_the_lowest_empty_state_percent": {"Sn 5p": 82, "Br 4p": 7, "the rest": 11}}, "structure": {"cell": {"a": 7.759, "c": 21.002}, "sites": [["Cs", "3a", 0, 0, 0], ["Na", "3a", 0, 0, 0.4688], ["Sn", "3a", 0, 0, 0.2678], ["Sn", "3a", 0, 0, 0.783], ["Br", "9b", -0.0002, 0.5557, 0.0416], ["Br", "9b", 0.0283, 0.3622, 0.8652]], "relaxed_in": "r²SCAN+rVV10", "starting_structure": "a calculated one from the Alexandria database"}, "ground_state": {"method": "r²SCAN+rVV10", "program": "our DFT code", "energy_above_hull_meV_per_atom": 62, "magnetic_order": "none"}, "notes_on_the_results": {"notes": ["Part of Sn 5p lies far down, among the s bands, which pull its lower mark down to −15.0 eV, and can pull its centre too, which comes out at −4.96 eV, so neither is given as a value.", "The highest energy at which Cs 5p holds most of the states is −8.34 eV, and the next band begins 0.35 eV above that."]}, "run_times": {"this_property": ["Our DFT code, r²SCAN+rVV10 single point with density of states (10 atoms, 4×4×4 k-mesh, 9×9×9 k-mesh for the density of states): 56 s on 16 vCPUs (Intel Xeon)."]}}